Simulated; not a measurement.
{"formula": "ZrTiTe4", "space_group": "P2/m", "property": "orbital make-up of the electronic states", "method": {"name": "r²SCAN+rVV10, with Löwdin's projections of the states", "program": "our DFT code", "known_error": "In our tests on 61 crystals, our DFT code and VASP agreed within 0.05 eV on a centre and 1 point on a share nine times in ten, but another choice of orbitals often changes a share by 10 to 60% of itself, and typically moves a centre by 0.1 eV, or by 0.3 for an early metal's d and 0.7 for a metal's p."}, "notes": ["Our DFT code projects the states on free atoms' orbitals, made orthogonal by Löwdin's method, and our own script averages over energy, so counts and shares are approximate.", "A shell's centre is the mean energy of the middle 80% of its filled states, over all its element's atoms, and its marks are the means around their 10% and 90% points. Its count includes its share of the bonds, so a formally empty shell has one too.", "Energies are from the Fermi level, and states are counted down to −17 eV. A shell may have gaps between its marks, so its centre is a mean and needn't be a level. Weight in a distant band can pull a mark far out, and the centre too.", "Densities of states are of both spins, and are converged to about 5%, except beside narrow peaks and in dips. Those at the Fermi level are averaged over about 0.1 eV, so beside a steep edge they take in its tail.", "The rest of the states lies in shells that aren't named, such as most elements' outer s, or in no orbital, as between the atoms. Most metals' empty p shells aren't projected on, so their neighbours' counts and shares take in part of that weight.", "These states are calculated without spin–orbit coupling, which would split Te 5p."], "values": {"filled_shells": {"Zr 4d": {"electrons_per_atom": 2.9, "centre_eV": null, "lower_mark_eV": null, "upper_mark_eV": -1.2}, "Ti 3d": {"electrons_per_atom": 2.8, "centre_eV": -2.39, "lower_mark_eV": -5.6, "upper_mark_eV": -0.9}, "Te 5s": {"electrons_per_atom": 1.8, "centre_eV": -11.16, "lower_mark_eV": -11.9, "upper_mark_eV": -8.6}, "Te 5p": {"electrons_per_atom": 4.4, "centre_eV": -2.76, "lower_mark_eV": -4.5, "upper_mark_eV": -1.1}}, "states_at_the_fermi_level_per_eV_per_atom": 0.33, "mean_states_per_eV_per_atom_in_ranges_from_the_fermi_level": {"−1.5 to 0 eV": 0.46, "−0.3 to 0 eV": 0.21, "0 to 0.3 eV": 0.48, "0 to 1.5 eV": 0.76}, "shares_at_the_fermi_level_percent": {"Ti 3d": 42, "Te 5p": 31, "Zr 4d": 23, "Te 5s": 1, "the rest": 3}, "states_at_the_fermi_level_per_eV_per_atom_of_its_element": {"Zr 4d": 0.45, "Ti 3d": 0.84, "Te 5s": 0.006, "Te 5p": 0.15}}, "structure": {"cell": {"a": 6.744, "b": 3.889, "c": 6.658, "beta": 90.04}, "sites": [["Zr", "1a", 0, 0, 0], ["Ti", "1e", 0.5, 0.5, 0], ["Te", "2m", 0.344, 0, 0.2556], ["Te", "2n", 0.1768, 0.5, 0.735]], "relaxed_in": "r²SCAN+rVV10", "starting_structure": "a calculated one from the Materials Project"}, "ground_state": {"method": "r²SCAN+rVV10", "program": "our DFT code", "energy_above_hull_meV_per_atom": 15, "magnetic_order": "none"}, "notes_on_the_results": {"notes": ["Part of Zr 4d lies far down, among the s bands, which pull its lower mark down to −7.7 eV, and can pull its centre too, which comes out at −2.82 eV, so neither is given as a value.", "Within 1.5 eV of the Fermi level the density of states, per eV and atom and averaged over about 0.1 eV, is highest (1.52) at +1.10 eV. It stays above half of that from +0.93 to +1.23 eV. Within 1.5 eV of the Fermi level it is lowest (0.19) at −0.25 eV."]}, "run_times": {"this_property": ["Our DFT code, r²SCAN+rVV10 single point with density of states (6 atoms, 324 k-points, 1,700-point k-mesh for the density of states): 22 s on 16 vCPUs (AMD EPYC)."]}}